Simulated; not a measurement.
{"formula": "BaPd6Si4", "space_group": "P-6m2", "property": "plasma frequency and Fermi velocity", "method": {"name": "r²SCAN", "program": "The DFT code and BoltzTraP2 26.3.1", "known_error": "In our tests on 28 metals, its plasma frequencies missed the measured ones by 13% in the median and were mostly too high, most of all in the magnets Fe and FeSn, at 1.7 and 2.6 times the measured."}, "notes": ["BoltzTraP2 interpolated the bands from 680 irreducible k-points. The sums over the Fermi surface are at 300 K, without spin–orbit coupling. The plasma frequency is Drude's, unscreened. All electrons are taken to have one mean free path λ, which isn't calculated. Correlations that make electrons heavier are left out."], "structure": {"cell": {"a": 7.107, "c": 4.081}, "sites": [["Ba", "1a", 0, 0, 0], ["Pd", "3j", 0.5327, 0.4673, 0], ["Pd", "3k", 0.2031, 0.7969, 0.5], ["Si", "1c", "1/3", "2/3", 0], ["Si", "3k", 0.792, 0.208, 0.5]], "relaxed_in": "r²SCAN", "starting_structure": "a calculated one from the Alexandria database"}, "values": {"plasma_frequency_eV": 3.8, "rms_fermi_velocity_1e5_m_per_s": 5.26, "resistivity_times_mean_free_path_1e-16_ohm_m2": 18.7, "lowest_plasma_frequency_eV": 2.89, "highest_plasma_frequency_eV": 5.16, "resistivity_times_mean_free_path_along_best_axis_1e-16_ohm_m2": 10.7, "resistivity_times_mean_free_path_along_worst_axis_1e-16_ohm_m2": 30.0}, "ground_state": {"method": "r²SCAN", "program": "dft", "energy_above_hull_meV_per_atom": 69, "magnetic_order": "none"}, "notes_on_the_results": {"notes": ["The plasma frequency is 2.89 eV in the ab plane and 5.16 along c, with a root mean square of 3.80. On their own k-mesh, these sums have 0.32 states per eV and atom at the Fermi level.", "The resistivity times λ is 30.0 × 10⁻¹⁶ Ω m² in the ab plane and 10.7 along c, with a harmonic mean of 18.7."]}, "run_times": {"this_property": ["r²SCAN single point with band energies (11 atoms, 360 k-points, bands at 56 k-points): 49 s on 4 vCPUs (Intel Xeon).", "r²SCAN single point with band energies, 6 runs (11 atoms, 360 k-points): from 17 s (bands at 680 k-points) to 36 s (bands at 320 k-points) on 16 vCPUs, summing to 2.2 min.", "BoltzTraP2, band interpolation and Boltzmann transport, 4 runs (11 atoms, 7 bands): from 5 s (56 irreducible k-points) to 7 s (680 irreducible k-points) on 4 vCPUs (Intel Xeon), summing to 23 s.", "Together these used 40 vCPU-minutes."]}}